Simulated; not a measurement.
{"title": "The residual resistivity of WC (WC type) with Ti on sites of W, 2.9 for each 100 of all its sites, which is 6% of its W sites", "composition, at.%": {"W": 47.1, "C": 50.0, "Ti": 2.9}, "the perfect crystal": "WC (WC type), P-6m2 (187)", "series": ["The residual resistivity of WC (WC type) with Ti on sites of W", "The residual resistivity of WC (WC type) with defects, about 3 for each 100 of all the crystal's sites", "The residual resistivity of carbides with Ti on sites of the other element, about 3 for each 100 of all the crystal's sites"], "method": "The Kubo–Greenwood formula, summed by our own script on the levels and velocities of plane-wave PAW DFT in VASP 6.6.1, in r²SCAN, PBEsol and LDA, all on structures that PBEsol relaxed at 520 eV on 2×2×2 k-points. Each method has one self-consistent run on each cell, on 8 other inequivalent k-points, at 400 eV, with a Gaussian smearing of 0.1 eV and the PBE PAW datasets C, Ti_pv and W. The runs have no spin, and no moments were tried. A periodic cell conducts perfectly by itself, so each one's conductivity, as a mean over directions, was summed with an added scattering rate η of 0.1 to 0.5 eV (a Lorentzian's half width), and fitted to 1/(ρ + aη) + cη. The result is the cells' mean ρ, and the extrapolation is our own. The atoms are at rest, so it leaves out phonons, as well as grain boundaries, surfaces, spin–orbit coupling and localisation beyond the cell.", "structures found by": "Three supercells of different shapes each had 102 W and 102 C sites. In each, 6 random W atoms were replaced by Ti. Each cell was shaken and relaxed on the learned potential PET-MAD, and PBEsol then relaxed its atoms and its cell. The disorder is frozen in, and wasn't annealed. We didn't calculate whether the crystal would hold so much, or would hold it in this form, so a real film may instead have other defects, clusters or a second phase.", "our tests": "We compared about 680 of our results with about 3 defects for each 100 sites, in PBEsol, with the dilute limit by another method and program, which they needn't match exactly. In hosts with ample carriers, about 530 defects with no spin gave a median of 0.99 times that limit, with four fifths between 0.78 and 1.22 times, and all between 0.3 and 2.5. Another 70 weak scatterers, whose limit is under 5 µΩ·cm, gave 0.8 to 2.3 times, and 34 that were run with spin 0.2 to 1.9. In semimetals and other hosts with few carriers, 46 gave 0.1 to 3.3 times. That leaves out the cases that we call unresolved and ten whose guests lay in another place, and no larger amount was compared. The functionals share these errors, so their spread is no bound on them.", "lab check": "This method narrowly passed its lab check on crystals. r²SCAN (or PBEsol, for three with moments) was off by a factor of 1.32 on average, where our limit for passing is 1.35, against the measured residual resistivities of 21 crystals with 2 to 26% of vacancies or solutes. It gave 0.6 to 1.3 times the measured value, but 3.5 times for one nitride whose perfect crystal is unstable. It put in the right order all ten pairs that differ only in amount, and whose measured values differ by over 20%. None had interstitials or exchanged atoms, and none was of NiAl, TiN, Ru, Mo, Rh or Ir.", "doubts": ["Some of these results are doubtful; see the notes after them."], "results": {"r²SCAN": {"the residual resistivity, in µΩ·cm": 34.1, "the same from each cell alone, µΩ·cm": [31.5, 26.8, 44.1], "the same from η of 0.2 to 0.6 eV, µΩ·cm": 42.3, "the same for the perfect crystal, which should give zero, µΩ·cm": 1.4, "states at the Fermi level, per eV and atom": 0.21, "the perfect crystal's states there": 0.12}, "PBEsol": {"the residual resistivity, in µΩ·cm": 32.8, "the same from each cell alone, µΩ·cm": [28.4, 27.7, 42.3], "the same from η of 0.2 to 0.6 eV, µΩ·cm": 40.6, "the same for the perfect crystal, which should give zero, µΩ·cm": 1.1, "states at the Fermi level, per eV and atom": 0.23, "the perfect crystal's states there": 0.15}, "LDA": {"the residual resistivity, in µΩ·cm": 32.5, "the same from each cell alone, µΩ·cm": [27.2, 28.4, 41.8], "the same from η of 0.2 to 0.6 eV, µΩ·cm": 40.1, "the same for the perfect crystal, which should give zero, µΩ·cm": 0.9, "states at the Fermi level, per eV and atom": 0.23, "the perfect crystal's states there": 0.16}}, "the methods' range, as % of their mean": 5, "the resistivity over the number of defects for each 100 of all the sites, µΩ·cm": {"r²SCAN": 12, "PBEsol": 11, "LDA": 11}, "each element's rough share of the states at the Fermi level within the atoms' spheres, in r²SCAN, %": {"W": 77, "C": 14, "Ti": 9}, "the relaxed cells, in PBEsol": {"density, g/cm³": 15.2, "the perfect crystal's density, g/cm³": 15.8, "swelling over the perfect crystal with as many sites, % by volume (unsure by 0.5 points or more)": 0.0, "the largest principal strain of any cell against the perfect crystal, at equal volumes, % (unsure by up to 2 points)": 0.1, "rms move of the atoms from their sites, Å": 0.01, "shortest and typical distance from an atom of the first element to the nearest of the second, Å": {"Ti–Ti": [4.03, 5.17], "Ti–W": [2.8, 2.8], "Ti–C": [2.18, 2.2], "W–W": [2.82, 2.82], "W–C": [2.16, 2.17], "C–C": [2.76, 2.81]}}, "the first cell": {"vectors, Å": [[8.701, -0.002, -8.472], [5.799, 10.041, 5.649], [7.253, -7.533, 8.472]], "atoms, Å": [["C", 15.94, -5.87, 1.44], ["C", 14.51, -3.36, -1.38], ["C", 4.35, -0.83, 4.22], ["C", 10.16, -5.87, 7.04], ["C", 2.91, 1.67, 1.43], ["C", 11.6, 1.67, -4.24], ["C", 8.71, -3.35, 4.24], ["C", 8.7, -3.34, 7.04], ["C", 17.4, -3.34, 1.43], ["C", 7.26, -0.84, 1.41], ["C", 7.25, -0.84, 4.24], ["C", 7.25, -0.84, 7.06], ["C", 13.04, -5.87, 4.22], ["C", 5.79, 1.66, -1.39], ["C", 5.8, 1.67, 1.41], ["C", 5.8, 1.68, 4.24], ["C", 14.5, 1.68, -1.41], ["C", 4.35, 4.19, 1.41], ["C", 4.35, 4.19, 4.24], ["C", 18.84, -0.84, 4.26], ["C", 11.6, -3.34, 1.43], ["C", 11.61, -3.35, 4.24], ["C", 11.6, -3.35, 7.06], ["C", 10.16, -0.84, -1.41], ["C", 10.15, -0.84, 1.42], ["C", 10.15, -0.84, 4.24], ["C", 10.15, -0.84, 7.06], ["C", 10.14, -0.84, 9.86], ["C", 8.71, 1.67, -4.26], ["C", 8.71, 1.67, -1.39], ["C", 8.7, 1.67, 1.41], ["C", 8.7, 1.67, 4.23], ["C", 8.7, 1.67, 7.06], ["C", 17.4, 1.67, 1.41], ["C", 7.25, 4.19, -1.39], ["C", 7.25, 4.18, 1.41], ["C", 7.25, 4.18, 4.24], ["C", 7.25, 4.19, 7.06], ["C", 13.06, -0.84, 9.87], ["C", 5.81, 6.69, 4.26], ["C", 14.5, 6.69, -1.41], ["C", 14.5, -3.35, 1.41], ["C", 14.5, -3.34, 4.22], ["C", 13.06, -0.83, -1.39], ["C", 13.05, -0.83, 1.41], ["C", 13.05, -0.83, 4.24], ["C", 13.05, -0.84, 7.06], ["C", 11.6, 1.68, -1.41], ["C", 11.6, 1.67, 1.41], ["C", 11.6, 1.67, 4.24], ["C", 11.6, 1.67, 7.06], ["C", 11.6, 1.68, 9.86], ["C", 20.3, 1.68, 4.26], ["C", 10.14, 4.18, -4.23], ["C", 10.15, 4.18, -1.42], ["C", 10.15, 4.18, 1.41], ["C", 10.15, 4.18, 4.24], ["C", 10.15, 4.18, 7.06], ["C", 10.15, 4.18, 9.89], ["C", 15.95, -0.84, 7.06], ["C", 8.7, 6.69, 1.41], ["C", 8.7, 6.69, 4.24], ["C", 8.7, 6.69, 7.06], ["C", 11.59, -3.36, -4.25], ["C", 7.25, 9.2, 4.24], ["C", 1.45, -0.84, 1.41], ["C", 15.95, -0.84, 1.42], ["C", 15.95, -0.83, 4.24], ["C", 14.5, 1.68, 1.41], ["C", 14.5, 1.68, 4.23], ["C", 14.5, 1.67, 7.06], ["C", 14.5, 1.67, 9.89], ["C", 13.05, 4.18, -1.41], ["C", 13.04, 4.18, 1.39], ["C", 13.04, 4.18, 4.26], ["C", 13.05, 4.18, 7.06], ["C", 13.05, 4.18, 9.89], ["C", 7.24, -5.87, 7.04], ["C", 11.6, 6.69, -1.41], ["C", 11.6, 6.69, 1.41], ["C", 11.6, 6.69, 4.23], ["C", 5.81, -3.35, 1.42], ["C", 5.81, -3.35, 4.21], ["C", 10.15, 9.2, 1.41], ["C", 4.35, -0.84, -1.41], ["C", 4.36, -0.84, 1.41], ["C", 17.4, 1.67, 4.24], ["C", 17.4, 1.67, 7.06], ["C", 15.96, 4.17, 1.39], ["C", 15.95, 4.16, 4.24], ["C", 15.94, 4.17, 7.08], ["C", 10.15, -5.86, 4.24], ["C", 14.5, 6.7, 1.39], ["C", 8.7, -3.34, -1.39], ["C", 8.71, -3.35, 1.41], ["C", 13.05, 9.2, -1.41], ["C", 7.25, -0.84, -4.23], ["C", 7.26, -0.84, -1.41], ["C", 18.86, 4.18, 4.21], ["C", 13.06, -5.87, 1.44], ["C", 11.59, -3.34, -1.42], ["C", 10.16, -0.84, -4.23], ["Ti", 8.7, -5.03, 8.47], ["Ti", 11.6, -5.02, -0.01], ["Ti", 7.25, 2.51, -2.82], ["Ti", 13.05, -2.52, -2.82], ["Ti", 11.6, 0.0, 11.3], ["Ti", 14.5, 5.02, 2.83], ["W", 15.95, -7.53, 0.0], ["W", 5.8, -5.03, 5.65], ["W", 4.36, -2.51, 2.84], ["W", 8.7, 10.04, 2.83], ["W", 2.9, 0.0, 0.0], ["W", 2.91, 0.0, 2.82], ["W", 8.7, -5.03, 2.82], ["W", 8.7, -5.03, 5.66], ["W", 7.26, -2.51, 0.0], ["W", 7.25, -2.52, 2.83], ["W", 7.25, -2.52, 5.65], ["W", 13.05, -7.53, 2.82], ["W", 5.81, 0.0, -2.82], ["W", 5.8, 0.0, 0.0], ["W", 5.8, 0.0, 2.82], ["W", 5.8, 0.0, 5.65], ["W", 4.35, 2.5, 0.0], ["W", 4.35, 2.51, 2.82], ["W", 18.85, -2.51, 2.82], ["W", 11.6, -5.03, 2.81], ["W", 11.61, -5.03, 5.65], ["W", 10.16, -2.52, -2.82], ["W", 10.16, -2.52, 0.0], ["W", 10.16, -2.51, 2.82], ["W", 10.15, -2.51, 5.65], ["W", 10.14, -2.51, 8.47], ["W", 8.71, 0.0, -5.65], ["W", 8.71, 0.0, -2.82], ["W", 8.71, 0.0, 0.0], ["W", 8.7, 0.0, 2.82], ["W", 8.7, 0.0, 5.65], ["W", 8.7, 0.0, 8.47], ["W", 7.25, 2.51, -0.02], ["W", 7.25, 2.51, 2.82], ["W", 7.25, 2.51, 5.65], ["W", 5.8, 5.02, 0.0], ["W", 5.8, 5.02, 2.82], ["W", 5.8, 5.02, 5.65], ["W", 14.51, -5.02, 0.0], ["W", 14.5, -5.03, 2.84], ["W", 13.05, -2.51, -0.02], ["W", 13.05, -2.51, 2.82], ["W", 13.06, -2.52, 5.65], ["W", 11.61, 0.0, -2.82], ["W", 11.61, 0.0, 0.0], ["W", 11.6, 0.0, 2.82], ["W", 11.6, 0.0, 5.65], ["W", 11.6, 0.0, 8.49], ["W", 10.15, 2.51, -5.67], ["W", 10.15, 2.51, -2.83], ["W", 10.15, 2.5, 0.0], ["W", 10.15, 2.51, 2.82], ["W", 10.15, 2.51, 5.65], ["W", 10.15, 2.51, 8.48], ["W", 15.94, -2.52, 5.65], ["W", 8.7, 5.02, 0.0], ["W", 8.7, 5.02, 2.82], ["W", 8.7, 5.02, 5.65], ["W", 8.7, 5.02, 8.48], ["W", 7.25, 7.53, 2.83], ["W", 7.25, 7.53, 5.65], ["W", 15.95, -2.52, 0.0], ["W", 15.95, -2.51, 2.82], ["W", 14.5, 0.0, 0.0], ["W", 14.5, 0.0, 2.82], ["W", 14.5, 0.0, 5.65], ["W", 14.5, -0.01, 8.47], ["W", 13.05, 2.51, -2.82], ["W", 13.05, 2.51, 0.0], ["W", 13.05, 2.51, 2.82], ["W", 13.05, 2.51, 5.65], ["W", 13.04, 2.51, 8.47], ["W", 13.05, 2.51, 11.3], ["W", 11.59, 5.02, -2.83], ["W", 11.6, 5.02, 0.0], ["W", 11.6, 5.02, 2.82], ["W", 11.6, 5.02, 5.65], ["W", 11.61, 5.02, 8.47], ["W", 10.15, 7.53, 0.0], ["W", 10.15, 7.53, 2.83], ["W", 10.15, 7.53, 5.65], ["W", 17.4, 0.0, 2.83], ["W", 17.4, -0.01, 5.65], ["W", 15.95, 2.51, 0.0], ["W", 15.95, 2.52, 2.83], ["W", 15.95, 2.51, 5.65], ["W", 15.95, 2.51, 8.47], ["W", 14.5, 5.02, 0.02], ["W", 14.5, 5.01, 5.63], ["W", 13.05, 7.53, -2.84], ["W", 13.06, 7.53, 0.0], ["W", 13.06, 7.53, 2.82], ["W", 18.86, 2.51, 2.83], ["W", 18.86, 2.51, 5.65], ["W", 17.4, 5.02, 2.84], ["W", 15.95, 7.53, 0.0]]}, "notes_on_the_results": {"doubts": ["In r²SCAN the cells differ so much that the value is over 15% unsure.", "In r²SCAN, PBEsol and LDA a higher range of η moves the value by over 20%."]}, "run_times": ["relaxations with the learned potential PET-MAD, and not DFT, 4 runs (204 atoms): 20 to 26 s each on 4 vCPUs (Intel Xeon).", "PBEsol relaxation, in VASP, 4 runs (204 atoms): 679 to 1,402 s each on 32 vCPUs (AMD EPYC).", "r²SCAN single point with optical matrix elements, in VASP, 6 runs (204 atoms): 1,204 to 2,098 s each on 32 vCPUs (AMD EPYC, Intel Xeon).", "PBEsol single point with optical matrix elements, in VASP, 6 runs (204 atoms): 741 to 1,437 s each on 32 vCPUs (AMD EPYC, Intel Xeon).", "LDA single point with optical matrix elements, in VASP, 6 runs (204 atoms): 908 to 1,553 s each on 32 vCPUs (AMD EPYC, Intel Xeon)."]}